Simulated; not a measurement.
{"formula": "La9Sn3N2", "space_group": "P-3m1", "property": "magnetic moments under pressure", "method": {"name": "r²SCAN, from cells of slightly less and more volume with the shape and atoms relaxed, at 0 K", "program": "dft", "known_error": "In our tests of r²SCAN on three strongly magnetic metals, the net moment's fall with pressure was within 12% of the measured one in two of them, but three times too small in YFe₂, and in 29 crystals whose d ln m/d ln V was 1 or more, another meta-GGA found no magnetic order in half, and typically differed by a factor of two in the rest."}, "notes": ["The values leave out spin–orbit coupling.", "The remaining notes are on the crystal's structure and ground state.", "r²SCAN can give a metal moments that are too large, or that the real one lacks, and can choose the wrong order."], "structure": {"cell": {"a": 7.23, "c": 8.835}, "sites": [["La", "3e", 0.5, 0, 0], ["La", "6i", 0.1714, 0.8286, 0.331], ["Sn", "1a", 0, 0, 0], ["Sn", "2d", "1/3", "2/3", 0.6656], ["N", "2d", "1/3", "2/3", 0.1678]], "relaxed_in": "r²SCAN", "starting_structure": "a calculated one from the Alexandria database"}, "values": {"log_moment_slope_with_log_volume": 3.0, "hydrostatic_bulk_modulus_GPa": 53.6}, "ground_state": {"method": "r²SCAN", "program": "dft", "energy_above_hull_meV_per_atom": 46, "magnetic_order": "ferromagnetic"}, "notes_on_the_results": {"notes": ["With 2% less and more volume (steps of 0.02 in ln V), and the shape and atoms relaxed, in the same magnetic order, the pressure changes by +1.10 and −1.04 GPa, which is a bulk modulus of 53.6 GPa. Each 1% of volume changes a by 0.33% and c by 0.35%.", "The integral of the spin density's size, which is 0.24 μB per atom, changes by −6.25% when squeezed and by +5.75% when stretched, so d ln m/d ln V is 3.00. The net moment changes by −0.165 and +0.160 μB per formula unit."]}, "run_times": {"this_property": ["r²SCAN relaxation in a fixed cell, 10 runs (14 atoms, 288 k-points, spin-polarised): from 46 s (1 step) to 5.3 min (6 steps) on 16 vCPUs, summing to 22 min."]}}